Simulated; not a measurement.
{"formula": "RbAgH2", "space_group": "I-42d", "property": "electric field gradients and quadrupole couplings", "method": {"name": "r²SCAN", "program": "dft", "known_error": "In our tests on 74 crystals, 83 quadrupole couplings of various elements lay typically 10% from the measured ones, and within 25% four times in five, though small ones can be far off."}, "notes": ["The gradients are for atoms at rest. Vzz is the tensor's principal value of largest size. A coupling is the size of eQVzz/h, for the isotope's tabulated quadrupole moment Q (Stone, IAEA, INDC(NDS)-0833, 2021).", "Our tests had no ²H.", "The remaining notes are on the crystal's structure and ground state.", "The gap in r²SCAN is typically 20 to 30% too narrow, by our tests."], "values": {"sites": {"Rb": {"Vzz_1e21_V_per_m2": 0.48, "asymmetry": 0.0, "Vzz_axis": "along c", "isotope": "87Rb", "quadrupole_coupling_size_MHz": 1.56, "highest_NQR_line_MHz": 0.782}, "Ag": {"Vzz_1e21_V_per_m2": 1.52, "asymmetry": 0.0}, "H": {"Vzz_1e21_V_per_m2": 0.7, "asymmetry": 0.17, "isotope": "2H", "quadrupole_coupling_size_MHz": 0.048, "highest_NQR_line_MHz": 0.038}}}, "structure": {"cell": {"a": 5.876, "c": 8.097}, "sites": [["Rb", "4a", 0, 0, 0], ["Ag", "4b", 0, 0, 0.5], ["H", "8d", 0.4144, 0.25, 0.125]], "relaxed_in": "r²SCAN", "starting_structure": "a calculated one from the Alexandria database"}, "ground_state": {"method": "r²SCAN", "program": "dft", "energy_above_hull_meV_per_atom": 15, "magnetic_order": "none"}, "run_times": {"this_property": ["r²SCAN single point with electric field gradients (8 atoms, 7×7×7 k-mesh): 8 s on 4 vCPUs (Intel Xeon)."]}}